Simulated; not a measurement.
{"material": "amorphous Ga₁O₀.₉₁N₀.₃₉ on GaN", "family": "amorphous insulators on GaN and silicon carbide", "design": {"channel": "GaN", "host": "Ga", "guest": null, "share": 0.2, "nitrogen": 0.3}, "what": "one cell of amorphous Ga₁O₀.₉₁N₀.₃₉", "formula": "Ga56N22O51", "method": "Quenched from the melt with the learned potential PET-MAD, which also gave the vibrations, and relaxed with its cell in r²SCAN (our DFT code). The gap with vibrations is from one snapshot, so its difference from the gap at rest is noisy. A gap is at Γ. It passes over one filled level for every 20 anions, and up to as many empty ones that are spread over fewer than ten atoms. The optical permittivity is from r²SCAN in VASP.", "check_against_measurements": {"summary": "Barriers for holes were compared with 18 photoemission values from three groups, mostly of simple oxides on GaN. A change of insulator within one group's values was 0.63 eV off, against 1.03 eV for predicting no change, but among the metal oxides alone it was hardly better than predicting no change. Barriers for electrons failed the same check (1.6 eV off, no better than no change), and oxynitrides, the interface's own dipole and the other properties are unchecked.", "properties": {"barrier for holes": {"bar": "missed, with an error in a change of 0.63 eV, where 0.5 was allowed and predicting no change gives 1.03", "least_change_taken_as_resolved": "0.65 eV"}}, "failed": {"barrier for electrons": "an error in a change of 1.63 eV, against a bar of 0.50 and 1.60 for predicting no change"}}, "known_limit": "Against 12 measured cases on GaN and SiC, ten of this method's conduction edges were within about 0.8 eV, as often high as low. MgO's was about 3 eV too low, and that of an oxide of Al and Ti 1.5 eV too high. So a change in the barrier for electrons between insulators was no better than predicting none.", "caveats": ["By our own rule, a cell is partly crystallised if its cations' strongest Bragg peak is over half a perfect crystal's. Glassy ones have 0.15 to 0.4 of it, and some lie between.", "The hybrid's gaps of these glasses can miss those of real films by about 2 eV either way. Silica's is 9.9 eV against a measured 8.9 (Afanas'ev and Stesmans, 2000), and MgO's barriers on GaN are 2.3 eV for holes and 0.1 for electrons, against a measured 1.2 and 2.8 (Supardan and colleagues, 2019)."], "quench_ps": 14.7, "partly_crystallised": false, "density_g_cm3": 4.954, "optical_permittivity_zz": 3.995, "gap_ev": {"r2scan": 1.542, "hse06": 2.476, "dielectric_dependent_pbe0": 3.204, "dielectric_dependent_pbe0_with_vibrations": 3.176}, "cations": {"Ga": {"anions_around": 4.089, "median_bond_angstrom": 1.898}}, "largest_force_left_ev_angstrom": 0.055, "structure_from_learned_potential": {"lattice_angstrom": [[11.896, 0.0, 0.0], [0.0, 11.896, 0.0], [0.0, 0.0, 11.896]], "sites_fractional": [["O", 0.1235, 0.2783, 0.3944], ["O", 0.9099, 0.3384, 0.7956], ["Ga", 0.4993, 0.3279, 0.348], ["N", 0.752, 0.1783, 0.4484], ["O", 0.5965, 0.6087, 0.5469], ["Ga", 0.8835, 0.7989, 0.8493], ["O", 0.5545, 0.0817, 0.5839], ["O", 0.9341, 0.873, 0.4125], ["O", 0.5071, 0.3765, 0.1915], ["Ga", 0.6866, 0.5207, 0.8447], ["O", 0.659, 0.8026, 0.1127], ["Ga", 0.0197, 0.3908, 0.3493], ["O", 0.3698, 0.1629, 0.1003], ["Ga", 0.7609, 0.3374, 0.4531], ["O", 0.6986, 0.3648, 0.8654], ["Ga", 0.4872, 0.8845, 0.7821], ["O", 0.8246, 0.5307, 0.1851], ["Ga", 0.7613, 0.1131, 0.5843], ["Ga", 0.1436, 0.7999, 0.0124], ["O", 0.7469, 0.697, 0.3552], ["Ga", 0.3744, 0.7101, 0.1677], ["Ga", 0.1255, 0.3007, 0.1018], ["Ga", 0.9325, 0.6207, 0.6626], ["Ga", 0.2697, 0.459, 0.2697], ["O", 0.4642, 0.3948, 0.9792], ["N", 0.7369, 0.0164, 0.9891], ["Ga", 0.8574, 0.5794, 0.3503], ["N", 0.5619, 0.5172, 0.752], ["N", 0.9115, 0.0361, 0.5999], ["Ga", 0.4353, 0.0838, 0.2186], ["Ga", 0.3965, 0.3128, 0.0945], ["N", 0.8754, 0.4252, 0.3899], ["O", 0.8547, 0.6185, 0.5346], ["N", 0.9454, 0.0992, 0.8515], ["O", 0.5245, 0.9959, 0.1265], ["N", 0.0595, 0.532, 0.7326], ["O", 0.1276, 0.4995, 0.3184], ["O", 0.494, 0.272, 0.7708], ["Ga", 0.5911, 0.4616, 0.5916], ["Ga", 0.5077, 0.6639, 0.7283], ["Ga", 0.8545, 0.8823, 0.6307], ["Ga", 0.5637, 0.2991, 0.902], ["O", 0.8363, 0.289, 0.0287], ["Ga", 0.7835, 0.8524, 0.3609], ["Ga", 0.7888, 0.0437, 0.8379], ["Ga", 0.2397, 0.0622, 0.0966], ["Ga", 0.1388, 0.3973, 0.6856], ["N", 0.3553, 0.3913, 0.3839], ["O", 0.3131, 0.164, 0.5335], ["O", 0.9806, 0.6668, 0.314], ["N", 0.5213, 0.0238, 0.837], ["O", 0.7448, 0.8434, 0.5292], ["N", 0.3402, 0.6026, 0.7962], ["Ga", 0.552, 0.1323, 0.7291], ["Ga", 0.9801, 0.0125, 0.4572], ["Ga", 0.5692, 0.8728, 0.2169], ["O", 0.8311, 0.5714, 0.7888], ["O", 0.207, 0.4248, 0.5517], ["O", 0.4388, 0.8104, 0.2602], ["O", 0.2657, 0.3762, 0.7816], ["Ga", 0.4408, 0.0702, 0.4847], ["N", 0.0911, 0.3024, 0.9523], ["Ga", 0.5508, 0.4875, 0.0832], ["N", 0.1495, 0.9944, 0.7076], ["Ga", 0.2441, 0.9941, 0.8502], ["Ga", 0.8149, 0.6036, 0.0474], ["Ga", 0.3559, 0.7817, 0.5627], ["N", 0.7231, 0.1506, 0.7341], ["Ga", 0.7489, 0.1633, 0.0615], ["Ga", 0.7156, 0.6888, 0.5128], ["N", 0.1625, 0.9659, 0.9959], ["Ga", 0.0212, 0.0995, 0.7101], ["O", 0.1084, 0.2383, 0.7054], ["O", 0.0099, 0.3487, 0.1931], ["N", 0.34, 0.9338, 0.49], ["O", 0.2954, 0.7525, 0.0375], ["N", 0.1369, 0.0272, 0.4304], ["N", 0.6689, 0.5577, 0.0002], ["O", 0.4873, 0.6266, 0.1021], ["Ga", 0.9495, 0.2448, 0.9203], ["O", 0.1291, 0.7506, 0.8594], ["Ga", 0.1917, 0.6339, 0.757], ["Ga", 0.1067, 0.8367, 0.7187], ["Ga", 0.2261, 0.0287, 0.5645], ["Ga", 0.1103, 0.1422, 0.323], ["O", 0.1521, 0.1641, 0.1761], ["N", 0.8631, 0.894, 0.2087], ["O", 0.747, 0.136, 0.2134], ["O", 0.2608, 0.3767, 0.1365], ["Ga", 0.5735, 0.0364, 0.9809], ["Ga", 0.7665, 0.3047, 0.7403], ["O", 0.3358, 0.6559, 0.4753], ["Ga", 0.8832, 0.0529, 0.2149], ["O", 0.9445, 0.1042, 0.0845], ["O", 0.4318, 0.433, 0.6033], ["Ga", 0.6608, 0.1077, 0.3445], ["O", 0.2778, 0.6079, 0.2262], ["O", 0.1528, 0.8085, 0.3045], ["O", 0.2999, 0.0032, 0.2335], ["Ga", 0.3634, 0.7266, 0.8992], ["Ga", 0.0109, 0.0187, 0.9759], ["O", 0.9462, 0.8792, 0.968], ["Ga", 0.5968, 0.7059, 0.0056], ["O", 0.7838, 0.9006, 0.7746], ["N", 0.5009, 0.1529, 0.3456], ["Ga", 0.3438, 0.5111, 0.504], ["O", 0.2824, 0.1357, 0.8901], ["O", 0.9569, 0.1124, 0.3343], ["Ga", 0.1283, 0.6501, 0.2568], ["O", 0.9307, 0.5064, 0.9962], ["Ga", 0.8906, 0.406, 0.1177], ["Ga", 0.994, 0.8159, 0.2644], ["Ga", 0.7981, 0.8778, 0.0607], ["O", 0.2031, 0.7463, 0.6402], ["Ga", 0.406, 0.4509, 0.7627], ["N", 0.9551, 0.7775, 0.7053], ["O", 0.3298, 0.8702, 0.83], ["Ga", 0.9522, 0.4814, 0.8455], ["Ga", 0.2451, 0.9187, 0.3582], ["O", 0.6541, 0.9445, 0.3309], ["O", 0.0653, 0.7298, 0.1257], ["O", 0.599, 0.1964, 0.0124], ["Ga", 0.1982, 0.2519, 0.8469], ["O", 0.7291, 0.3783, 0.6105], ["N", 0.4827, 0.7962, 0.652], ["N", 0.522, 0.7522, 0.8792], ["O", 0.8007, 0.7371, 0.9684], ["O", 0.6102, 0.3903, 0.4319], ["Ga", 0.2583, 0.2976, 0.4759]]}, "structure_after_r2scan": {"lattice_angstrom": [[12.066, -0.172, 0.112], [-0.172, 11.821, 0.068], [0.112, 0.068, 11.823]], "sites_fractional": [["O", 0.1168, 0.2789, 0.4001], ["O", 0.9079, 0.3354, 0.7981], ["Ga", 0.4947, 0.3287, 0.3496], ["N", 0.7479, 0.1794, 0.4506], ["O", 0.6112, 0.612, 0.57], ["Ga", 0.8875, 0.7985, 0.8521], ["O", 0.5457, 0.075, 0.582], ["O", 0.934, 0.866, 0.4082], ["O", 0.5023, 0.375, 0.1911], ["Ga", 0.6833, 0.518, 0.8446], ["O", 0.6573, 0.8031, 0.1112], ["Ga", 0.0164, 0.3901, 0.3517], ["O", 0.3697, 0.1595, 0.0979], ["Ga", 0.753, 0.3391, 0.4573], ["O", 0.696, 0.3628, 0.8678], ["Ga", 0.4885, 0.8862, 0.7764], ["O", 0.8185, 0.5241, 0.185], ["Ga", 0.7793, 0.1137, 0.5831], ["Ga", 0.1545, 0.8041, 0.0114], ["O", 0.7486, 0.6928, 0.3558], ["Ga", 0.3757, 0.7111, 0.1644], ["Ga", 0.1241, 0.2979, 0.1022], ["Ga", 0.9349, 0.6214, 0.6634], ["Ga", 0.266, 0.4609, 0.2701], ["O", 0.4612, 0.3904, 0.9766], ["N", 0.7373, 0.0187, 0.9913], ["Ga", 0.8552, 0.5749, 0.3439], ["N", 0.5547, 0.5173, 0.7598], ["N", 0.9179, 0.0343, 0.5979], ["Ga", 0.4362, 0.0818, 0.2165], ["Ga", 0.3907, 0.3117, 0.0958], ["N", 0.8717, 0.4219, 0.3886], ["O", 0.8614, 0.616, 0.5341], ["N", 0.9479, 0.0971, 0.8508], ["O", 0.5266, 0.9947, 0.1282], ["N", 0.0557, 0.5333, 0.734], ["O", 0.1264, 0.5003, 0.3228], ["O", 0.5088, 0.2684, 0.7583], ["Ga", 0.5853, 0.4562, 0.6022], ["Ga", 0.5322, 0.6701, 0.713], ["Ga", 0.8565, 0.8814, 0.6339], ["Ga", 0.5575, 0.2953, 0.8972], ["O", 0.8383, 0.2866, 0.0311], ["Ga", 0.7851, 0.8517, 0.3567], ["Ga", 0.7927, 0.0423, 0.8393], ["Ga", 0.2393, 0.0599, 0.1018], ["Ga", 0.1364, 0.4017, 0.6868], ["N", 0.3524, 0.3933, 0.3831], ["O", 0.31, 0.1668, 0.5304], ["O", 0.9769, 0.6624, 0.3032], ["N", 0.5281, 0.0222, 0.8359], ["O", 0.7504, 0.8426, 0.5311], ["N", 0.323, 0.6026, 0.8134], ["Ga", 0.5614, 0.1288, 0.7234], ["Ga", 0.9831, 0.0036, 0.4547], ["Ga", 0.5708, 0.8717, 0.2185], ["O", 0.8279, 0.5687, 0.7879], ["O", 0.2043, 0.4286, 0.5505], ["O", 0.4416, 0.8055, 0.262], ["O", 0.2632, 0.3803, 0.7771], ["Ga", 0.4363, 0.0715, 0.4835], ["N", 0.0932, 0.2972, 0.9519], ["Ga", 0.5449, 0.4865, 0.08], ["N", 0.1496, 0.9959, 0.7086], ["Ga", 0.2498, 0.9979, 0.847], ["Ga", 0.8092, 0.5981, 0.0464], ["Ga", 0.3528, 0.7829, 0.5644], ["N", 0.7306, 0.1465, 0.7307], ["Ga", 0.7398, 0.1666, 0.0622], ["Ga", 0.7289, 0.687, 0.5145], ["N", 0.166, 0.9704, 0.9934], ["Ga", 0.0245, 0.0997, 0.7095], ["O", 0.1077, 0.241, 0.7024], ["O", 0.0107, 0.3496, 0.1938], ["N", 0.3347, 0.9348, 0.4914], ["O", 0.3033, 0.7622, 0.0349], ["N", 0.1369, 0.0261, 0.4301], ["N", 0.6648, 0.5577, 0.9998], ["O", 0.4825, 0.6256, 0.0956], ["Ga", 0.951, 0.2409, 0.9232], ["O", 0.123, 0.7552, 0.8626], ["Ga", 0.184, 0.636, 0.7677], ["Ga", 0.1078, 0.8378, 0.7183], ["Ga", 0.2238, 0.0304, 0.5641], ["Ga", 0.1072, 0.1436, 0.3263], ["O", 0.1568, 0.1643, 0.181], ["N", 0.8632, 0.8945, 0.207], ["O", 0.7484, 0.1366, 0.2142], ["O", 0.2588, 0.3757, 0.1381], ["Ga", 0.5762, 0.0329, 0.9799], ["Ga", 0.7657, 0.3037, 0.7431], ["O", 0.3376, 0.6592, 0.4724], ["Ga", 0.8834, 0.0566, 0.2113], ["O", 0.9573, 0.1068, 0.0848], ["O", 0.4269, 0.4451, 0.6073], ["Ga", 0.6594, 0.1061, 0.3469], ["O", 0.2737, 0.6099, 0.2219], ["O", 0.1472, 0.8062, 0.3136], ["O", 0.3015, 0.9976, 0.2333], ["Ga", 0.3702, 0.7283, 0.8948], ["Ga", 0.0158, 0.0187, 0.975], ["O", 0.9427, 0.8824, 0.9701], ["Ga", 0.5973, 0.7067, 0.0015], ["O", 0.7877, 0.8976, 0.7782], ["N", 0.5013, 0.1528, 0.3434], ["Ga", 0.3408, 0.5135, 0.5028], ["O", 0.2919, 0.1424, 0.8724], ["O", 0.9563, 0.1077, 0.3351], ["Ga", 0.1283, 0.6524, 0.2596], ["O", 0.9276, 0.5074, 0.9965], ["Ga", 0.8925, 0.4043, 0.1201], ["Ga", 0.9929, 0.8143, 0.2574], ["Ga", 0.7978, 0.8788, 0.0605], ["O", 0.2031, 0.7457, 0.6437], ["Ga", 0.3954, 0.4711, 0.7675], ["N", 0.9567, 0.7786, 0.7058], ["O", 0.3327, 0.8738, 0.8268], ["Ga", 0.9459, 0.4803, 0.8454], ["Ga", 0.2416, 0.9175, 0.3613], ["O", 0.6566, 0.942, 0.3314], ["O", 0.0729, 0.7378, 0.1264], ["O", 0.596, 0.1949, 0.0111], ["Ga", 0.199, 0.2525, 0.8434], ["O", 0.7246, 0.3801, 0.6145], ["N", 0.4811, 0.7985, 0.6466], ["N", 0.5279, 0.7528, 0.8717], ["O", 0.8012, 0.735, 0.9705], ["O", 0.6039, 0.3906, 0.4379], ["Ga", 0.252, 0.2995, 0.477]]}, "run_times": ["r²SCAN and HSE06 on the channel's crystal in our DFT code (4 atoms): 11 s on 16 vCPUs (Intel Xeon).", "melt, quench and vibrations of the glass with PET-MAD, 6 runs (129 atoms): 2,944 to 3,300 s each on 4 vCPUs (AMD EPYC).", "r²SCAN relaxation of the glass in our DFT code, 6 runs (129 atoms): 248 to 1,184 s each on 16 vCPUs (Intel Xeon).", "levels of the glass in our DFT code, once with HSE06 and twice with dielectric-dependent PBE0, 6 runs (129 atoms): 490 to 1,210 s each on 16 vCPUs (AMD EPYC, Intel Xeon).", "melt and quench of the insulator on the channel with PET-MAD, 10 runs (314 atoms): 1,257 to 2,028 s each on 16 vCPUs (AMD EPYC, Intel Xeon).", "r²SCAN relaxation of the stack in our DFT code, 10 runs (404 atoms): 375 to 792 s each on 16 vCPUs (AMD EPYC, Intel Xeon)."]}